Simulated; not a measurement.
{"material": "amorphous Sn₅₆Zn₂₃In₂₁ oxide", "nominal_atomic_percent": {"In": 7.88, "O": 62.48, "Sn": 21.01, "Zn": 8.63}, "how_its_cells_were_made": "The learned potential PET-MAD-S 1.6 cooled 6 melts of about 100 atoms (starting temperature 3400 to 3900 K) at 74 to 690 K/ps, with its pressure corrected to DFT's, to 45% of their starting temperature, and then to 300 K in a few ps. VASP, in r²SCAN+rVV10 without spin, then relaxed each glass's atoms and volume at 0 K. Springs kept the hot anions from pairing. So fast a quench leaves more disorder than a real glass has, and the composition may really crystallise or unmix.", "cell": "Number 4 of 6. One cell's values scatter about the glass's.", "atoms_in_the_cell": {"In": 8, "O": 63, "Sn": 21, "Zn": 9}, "structure": {"method": "A learned potential's quench, last relaxed in r²SCAN+rVV10 by our DFT code.", "cubic_cell_side_angstrom": 10.844, "positions_angstrom": {"In": [[9.37, 6.36, 6.01], [4.75, 8.82, 9.27], [0.7, 4.7, 9.0], [2.41, 0.64, 8.32], [1.47, 8.14, 8.67], [9.21, 10.07, 0.32], [7.44, 1.16, 6.55], [1.92, 7.15, 5.51]], "O": [[2.38, 6.6, 1.55], [4.9, 1.19, 1.99], [2.48, 9.64, 2.2], [6.14, 8.62, 0.01], [6.79, 7.24, 3.74], [10.84, 8.63, 1.34], [0.22, 6.24, 4.74], [1.77, 4.25, 2.68], [8.16, 6.66, 7.98], [5.31, 6.29, 7.05], [2.3, 6.64, 7.43], [8.42, 8.19, 5.74], [3.4, 6.03, 4.54], [7.7, 4.38, 9.48], [8.89, 10.44, 7.14], [10.08, 0.92, 10.12], [7.29, 5.38, 5.66], [2.83, 2.19, 6.91], [4.23, 10.52, 10.56], [7.45, 0.31, 0.71], [10.7, 8.25, 7.2], [5.29, 3.76, 7.78], [5.35, 0.91, 7.09], [5.55, 9.22, 2.61], [5.24, 5.71, 9.74], [0.23, 4.09, 0.11], [3.6, 2.71, 4.29], [1.98, 1.43, 0.83], [9.23, 4.2, 4.67], [8.82, 8.72, 9.66], [3.47, 9.64, 7.71], [7.86, 6.24, 0.55], [0.11, 6.69, 9.93], [8.18, 3.25, 7.24], [5.84, 2.79, 0.01], [4.43, 8.34, 5.15], [10.34, 2.91, 2.55], [2.68, 4.87, 9.53], [0.82, 3.22, 5.22], [10.46, 5.1, 7.24], [9.56, 10.08, 4.18], [7.32, 1.24, 8.75], [6.6, 10.42, 5.07], [1.07, 0.35, 6.6], [1.08, 8.93, 4.71], [5.23, 6.18, 1.45], [10.27, 0.33, 1.85], [5.46, 4.77, 3.94], [6.16, 9.06, 7.72], [3.92, 4.09, 1.26], [1.44, 10.04, 9.55], [7.8, 1.86, 3.27], [9.42, 1.55, 5.58], [3.62, 1.98, 9.43], [3.74, 0.11, 4.8], [8.18, 8.82, 2.13], [8.84, 2.81, 0.39], [10.64, 2.77, 8.38], [3.16, 7.73, 10.0], [0.86, 0.76, 3.85], [6.26, 2.46, 5.18], [7.31, 4.16, 2.07], [10.13, 5.78, 2.26]], "Sn": [[7.67, 9.09, 4.06], [2.11, 1.55, 5.19], [3.59, 4.46, 3.26], [4.88, 9.98, 6.29], [8.13, 8.73, 7.79], [0.17, 4.52, 3.69], [8.79, 2.41, 9.26], [0.09, 2.13, 0.7], [9.68, 1.32, 3.61], [6.67, 7.54, 1.65], [0.64, 9.77, 2.91], [5.4, 6.49, 5.07], [6.88, 4.98, 7.67], [6.39, 4.75, 0.25], [7.28, 3.82, 4.1], [5.7, 10.38, 1.01], [3.83, 2.22, 0.53], [3.6, 5.98, 0.11], [0.52, 6.72, 1.06], [10.54, 9.9, 6.06], [10.09, 3.25, 6.48]], "Zn": [[7.28, 2.12, 1.38], [3.82, 9.37, 3.52], [5.52, 2.03, 8.88], [9.14, 4.54, 1.19], [4.61, 2.69, 6.32], [2.36, 10.19, 0.36], [3.86, 5.4, 8.05], [8.9, 6.76, 9.83], [5.13, 1.35, 3.94]]}}, "density": {"method": "The volume that VASP's r²SCAN+rVV10 gave after the learned potential's quench.", "known_error": "It was 4% from the measured density (root mean square) in 45 oxide glasses and dense films.", "g_per_cm3": 6.52}, "thermal_conductivity": {"method": "Calculated by the harmonic theory of Allen and Feldman, in r²SCAN+rVV10 without spin, by our plane-wave PAW DFT code. That relaxed the cell's atoms again at its volume, to 0.003 eV/Å, and found its force constants by perturbation theory, at 500 eV and Γ. They were interpolated to 4×4×4 wavevectors, with the long-ranged forces of the Born charges. A mode's diffusivity sums its couplings to the others by the heat flux, and we gave that sum's delta function a Gaussian's standard deviation of 1 meV, which is four spacings of the lower half of the modes. The modes have Bose–Einstein statistics, and the structure is frozen at every temperature. Anharmonicity, the long free paths of sound waves, any electrons' heat and a film's interfaces are left out.", "known_error": "It usually reads low, and it failed its check on films. For about 55 bulk oxide glasses at room temperature, it gave a median 0.8 of the measured value, and 0.65 to 1.1 for eight in ten. About a quarter of those were measured as diffusivities, which we multiplied by our own heat capacities. For 19 oxide and nitride films the median was 0.8 too, but that range was 0.5 to 1.6, and it predicted the changes between one laboratory's films no better than assuming none. In–Zn and In–Ga–Zn oxides read 0.45 to 0.75, and no oxide of Hf or Zr could be checked. Other temperatures are nearly unchecked, and the cold values can be much lower still, as Si₃N₄'s was at 100 K.", "at_300_k_w_per_m_k": 0.803, "along_x_y_and_z_at_300_k_w_per_m_k": [0.781, 0.756, 0.873], "by_temperature_w_per_m_k": {"100 K": 0.444, "150 K": 0.586, "200 K": 0.685, "250 K": 0.755, "300 K": 0.803, "400 K": 0.863, "500 K": 0.896, "600 K": 0.915}}, "dielectric_response": {"method": "Perturbation theory in r²SCAN+rVV10 by our DFT code, on a shifted 2×2×2 mesh, with the ions' part from the harmonic modes at Γ. One soft mode can dominate that part in a cell.", "known_error": "These weren't themselves checked against measurements. In 356 oxide cells both constants were a median 2% above those of a method in VASP, whose static constant erred by about 25% against measured oxides. That one was 1.6 to 1.8 times too high for five of nine films with much La or Zr, and only 0.4 to 0.6 of the four highest measured constants, those of Nb₂O₅, SrTa₂O₆, LaLuO₃ and a bismuth borate.", "electronic_dielectric_constant": 4.4, "static_dielectric_constant": 16.9, "mean_born_charges_e": {"In": 3.37, "O": -2.09, "Sn": 4.04, "Zn": 2.19}}, "notes_on_the_results": {"remarks": ["1 of the 6 melts showed Bragg peaks at first, and ended amorphous only when cooled again, faster."]}, "run_times": ["r²SCAN+rVV10 relaxation, perturbation theory with a field and Allen–Feldman sums in our DFT code (101 atoms): 774 s on 16 vCPUs (AMD EPYC)."]}